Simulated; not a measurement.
{"formula": "La2RhCu3As4", "space_group": "P-4m2", "property": "plasma frequency and Fermi velocity", "method": {"name": "r²SCAN", "program": "The DFT code and BoltzTraP2 26.3.1", "known_error": "In our tests on 28 metals, its plasma frequencies missed the measured ones by 13% in the median and were mostly too high, most of all in the magnets Fe and FeSn, at 1.7 and 2.6 times the measured."}, "notes": ["BoltzTraP2 interpolated the bands from 720 irreducible k-points. The sums over the Fermi surface are at 300 K, without spin–orbit coupling. The plasma frequency is Drude's, unscreened. All electrons are taken to have one mean free path λ, which isn't calculated. Correlations that make electrons heavier are left out."], "values": {"plasma_frequency_eV": 3.88, "rms_fermi_velocity_1e5_m_per_s": 4.6, "resistivity_times_mean_free_path_1e-16_ohm_m2": 17.3, "lowest_plasma_frequency_eV": 2.9, "highest_plasma_frequency_eV": 4.28, "resistivity_times_mean_free_path_along_best_axis_1e-16_ohm_m2": 14.8, "resistivity_times_mean_free_path_along_worst_axis_1e-16_ohm_m2": 26.5}, "structure": {"cell": {"a": 4.367, "c": 9.673}, "sites": [["La", "2g", 0, 0.5, 0.2474], ["Rh", "1a", 0, 0, 0], ["Cu", "1b", 0.5, 0.5, 0], ["Cu", "2g", 0, 0.5, 0.6206], ["As", "1c", 0.5, 0.5, 0.5], ["As", "1d", 0, 0, 0.5], ["As", "2g", 0, 0.5, 0.8705]], "relaxed_in": "r²SCAN", "starting_structure": "a calculated one from the Alexandria database"}, "ground_state": {"method": "r²SCAN", "program": "dft", "energy_above_hull_meV_per_atom": 120, "magnetic_order": "none"}, "notes_on_the_results": {"notes": ["The plasma frequency is 4.28 eV in the ab plane and 2.90 along c, with a root mean square of 3.88. On their own k-mesh, these sums have 0.50 states per eV and atom at the Fermi level.", "The resistivity times λ is 14.8 × 10⁻¹⁶ Ω m² in the ab plane and 26.5 along c, with a harmonic mean of 17.3."]}, "run_times": {"this_property": ["r²SCAN single point with band energies (10 atoms, 256 k-points, bands at 50 k-points): 33 s on 4 vCPUs (Intel Xeon).", "r²SCAN single point with band energies, 6 runs (10 atoms, 256 k-points): from 9 s (bands at 126 k-points) to 51 s (bands at 320 k-points) on 16 vCPUs (AMD EPYC), summing to 2.8 min.", "BoltzTraP2, band interpolation and Boltzmann transport, 4 runs (10 atoms, 5 bands): from 4 s (50 irreducible k-points) to 7 s (720 irreducible k-points) on 4 vCPUs (Intel Xeon), summing to 21 s.", "Together these used 48 vCPU-minutes."]}}